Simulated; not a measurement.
{"series": "Mo(CH2CCH2)Cp(CO)2* (Cp is cyclopentadienyl, C5H5), on the clean faces of conductors", "what_changes": "the face", "about": "These values are gathered from the members' own records, and the series may have further members that aren't given here. A pair of members is compared in the methods that have both. The methods disagree on it if two put it in opposite orders, each by more than any stated margin, and it's otherwise too close to tell if one is within that margin. Signs are counted likewise. A percentage is null where the mean size is within the margin. Agreement between methods doesn't show that they're right.", "quantities": [{"quantity": "the energy of Mo(solid) + 10 CH4(g) + 2 H2O(g) → Mo(CH2CCH2)Cp(CO)2* + 17.5 H2(g), in eV", "methods_and_checks": ["Plane-wave PAW DFT. rev-vdW-DF2 made the structures and vibrations, from starts that learned potentials proposed, and r²SCAN+rVV10, optB88-vdW and RPBE are single points on those structures. optB88-vdW is close kin to rev-vdW-DF2, so their agreement shows little, and RPBE has no dispersion, so it binds large fragments too weakly. A star marks what is adsorbed. Each fragment is alone in its cell on a clean face, where a film that grows is crowded and rough. Energies are electronic, with no zero-point energy unless they say so. Against 9 binding energies of H, O and small molecules on Ru, Rh and Ir, derived from measurements, the mean absolute error was 0.33 eV (29% of the mean size) in rev-vdW-DF2, 0.49 (43%) in r²SCAN+rVV10, 0.33 (29%) in optB88-vdW and 0.29 (25%) in RPBE. In rev-vdW-DF2, all of them were too strong. RPBE's error is mostly that of NH₃ and two alkanes, which it binds too weakly or not at all. In rev-vdW-DF2, 7 differences between them of over 0.2 eV (0.61 on average) were 25% off, and 100% had the right sign. So rev-vdW-DF2 missed our pass mark (0.2 eV and 25%, with differences under 50% off and 85% right in sign). Trends between faces are barely tested. No measured case had a halogen, a precursor or a large ligand, or was on Mo or a compound. In all 26 whole reactions that were checked against tabulated enthalpies (of metal halides, carbonyls and RuO₄), all four methods put the way from the gaseous precursor to the film too far uphill, by a mean 1.6 to 1.9 eV a molecule (47% to 57% of the mean size). Their spread doesn't show this error, and how it's shared among the steps is unknown."], "members": [{"member": "Mo(111)", "rev-vdW-DF2": 7.69, "r²SCAN+rVV10": 8.79, "optB88-vdW": 7.63, "RPBE": 11.6}, {"member": "Mo(321)", "rev-vdW-DF2": 7.08, "r²SCAN+rVV10": 8.0, "optB88-vdW": 7.21, "RPBE": 11.43}], "agreement": {"margin": 0.05, "all methods but RPBE": {"on_each_member's_sign": {"agree": 2, "disagree": 0}, "on_each_pair's_order": {"agree": 1, "disagree": 0}}, "all methods": {"on_each_member's_sign": {"agree": 2, "disagree": 0}, "on_each_pair's_order": {"agree": 1, "disagree": 0}}, "r²SCAN+rVV10 against rev-vdW-DF2": {"on_each_member's_sign": {"agree": 2, "disagree": 0}, "on_each_pair's_order": {"agree": 1, "disagree": 0}, "mean_difference": 1.01, "mean_absolute_difference_as_percent_of_the_mean_size": 13.7, "mean_absolute_difference_in_changes_between_members_as_percent_of_their_mean_size": 29.5}, "optB88-vdW against rev-vdW-DF2": {"on_each_member's_sign": {"agree": 2, "disagree": 0}, "on_each_pair's_order": {"agree": 1, "disagree": 0}, "mean_difference": 0.035, "mean_absolute_difference_as_percent_of_the_mean_size": 1.3, "mean_absolute_difference_in_changes_between_members_as_percent_of_their_mean_size": 31.1}, "RPBE against rev-vdW-DF2": {"on_each_member's_sign": {"agree": 2, "disagree": 0}, "on_each_pair's_order": {"agree": 1, "disagree": 0}, "mean_difference": 4.13, "mean_absolute_difference_as_percent_of_the_mean_size": 55.9, "mean_absolute_difference_in_changes_between_members_as_percent_of_their_mean_size": 72.1}}}]}